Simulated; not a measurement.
{"defect": "In in place of P (an antisite)", "place": "2.1 Å into the InP from interface 1, the (001) interface of In₀.₅Ga₀.₅As under InP", "stack": "In₀.₅Ga₀.₅As on InP(001)", "series": ["In on the P site of InP in a stack of In₀.₅Ga₀.₅As on InP(001), by its depth at interface 1, the (001) interface of In₀.₅Ga₀.₅As under InP"], "model": "The clean cell has 192 atoms and is 11.8 × 11.8 Å in the plane. It repeats 19 Å of In₀.₅Ga₀.₅As and 16 Å of InP, with no vacuum. The cell is a coherent (001) superlattice of 19 Å of In₀.₅Ga₀.₅As and 16 Å of InP, with InP's r²SCAN lattice constant in the plane (a = 5.907 Å). The In₀.₅Ga₀.₅As is stretched by 0.3%. An alloy is ordered, so that each site's four neighbours have their sublattice's mean composition, and its band edges differ somewhat from a random one's. Both interfaces have In–As bonds. It was built from the ideal lattices, and r²SCAN relaxed its atoms and its period.", "method": "Plane-wave PAW DFT in our DFT code, with waves that fade out about a cutoff of 510 eV and end at 561, the one k-point (¼, ¼, ¼) and 0.01 eV of Gaussian smearing. The meta-GGA r²SCAN and the screened hybrid HSE06 each relaxed all the atoms, at a fixed lattice. The learned potential PET-MAD, which knows no charge, relaxed 46 starts near this site and proposed 10 forms. Rough neutral single points, and then the relaxed states' orbitals, suggested which charges could be stable with the Fermi level between about -0.5 and 1.2 eV on HSE06's scale below. No charge past ±4 was tried, nor past ±2 in a cell that differs from the clean one only by an O atom or an added H. r²SCAN relaxed the likeliest forms, and some that were built by rule, with the charge +4, +3, +2, +1, 0, −1 or −2. In each charge that it held, it also relaxed any new form among the lowest two that another learned potential found from those forms and 32 or more distortions. That search had two rounds, whose starts and forms are counted together, repeats included. The second had more and other distortions, and handed up to twice as many forms to r²SCAN. HSE06 relaxed the lowest of them and further starts, with the charge +3, +2, +1, 0, −1 or −2. Each charge's lowest state was then solved again, in every functional, with a free spin and a search for lower electronic states. A charge counts only if it stays at the defect. Its periodic images are removed by this study's own solution of Komsa and Pasquarello's model, with a Gaussian charge and a fitted dipole between layers of calculated permittivity, lined up at the far atoms. As a check, HSE06 relaxed each state again in a cell of twice the area, without that search. A layer's band edges are calculated apart, in the same functional on a k-mesh, and lined up by the potential at its inner atoms. They are the bulk material's, and lack a thin layer's confinement, though a monolayer's are those of the lone sheet. A crystal's have r²SCAN's shift from spin–orbit coupling, which nothing else has, and a glass's lie in the tails of its bands. No energy has vibrations or temperature.", "known_errors": "Against 10 measured levels of dangling bonds at Si and SiC under SiO₂, HSE06 was 0.58 eV off on average (28% of the gap). That failed our check, as it did no better between like cases than predicting no change. On Si its +1/0 levels were on average 0.31 eV too low (28%), and its 0/−1 levels 0.13 eV too high (12%). On SiC those of a C adatom over a second-layer C, which may not be the measured centre, were 2.01 eV too high (62%). Against 46 measured levels of main-group defects in bulk crystals, placed in the middle of such stacks' channels, HSE06 gave a value for 43, and was 0.13 eV off on average (7% of the gap). That missed our marks, but beat predicting no change between like cases. Against 24 measured levels of transition metals placed likewise, HSE06 was 0.18 eV off on average (13% of the gap). That passed our check. Against 7 measured valence offsets of heterojunctions, HSE06 was 0.12 eV off on average (23% of their size). That missed our marks, but beat predicting no change between like cases. HSE06's isotropic hyperfine couplings were a median of 22% from 9 measured ones. That missed our marks, but beat predicting no change between like cases. This stack's HSE06 barrier for holes from In₀.₅Ga₀.₅As into InP, as a mean over its interfaces, is 0.11 eV (33%) over the median of 3 laboratories' measurements. A 4×4 k-mesh moved r²SCAN's formation energies of seven defects by up to 0.03 eV (about 1%) in a stack on Si that is 12 Å wide, and a Si vacancy's by 0.18 eV (about 5%) in one of 11 Å. The search for forms had one round unless the method says two, and it can miss a lower one, above all in a glass. After one round, a harder search put some charge over 0.1 eV lower in r²SCAN in 18 of 70 random defects, by 0.55 eV on average (19% of those formation energies) and up to 1.3. After two, a third round did so in 8 of 50 others, by 0.47 eV on average (23% of those formation energies) and up to 1.0. A state with fewer than two unpaired electrons had our DFT code's light search for lower electronic states, and its standard one lowered none of 180 such states. In 139 defects, VASP's r²SCAN levels on the same structures differed by 0.02 eV on average (0.8% of the first layer's HSE06 gap).", "notes": ["At a level outside the gap of In₀.₅Ga₀.₅As, one of the two charges would in time give its carrier to those bands. It stays at the defect here, since this thin cell's gap is wider or its own atoms hold it.", "In r²SCAN charge +2 and 0 has another spin than in HSE06."], "conventions": "Edges, levels and orbitals count from each functional's own valence edge of In₀.₅Ga₀.₅As, where that layer comes nearest to the defect. A formation energy has the Fermi level there, and exchanges atoms with tetragonal In and black P. A solid element has its r²SCAN structure, a dense k-mesh, and no spin unless it's Cr, Mn, Fe, Co or Ni. A hybrid's energy for a metal is a doubtful zero, as the program often warned there of an unstable state, and its search lowered Co and Ni by 0.1 to 0.3 eV an atom. Atoms keep their numbers in the clean stack. The near atoms' places count from the defect's centre, with z across the layers. Each is at its periodic image nearest that, so a bond may cross the cell's edge. An IAO charge is an atom's charge in our DFT code's intrinsic atomic orbitals. A distortion includes any shift of whole layers against each other, which so small a cell can exaggerate.", "the_site_in_the_clean_stack_in_HSE06": {"atoms": [{"atom": "P114", "bonds_angstrom": ["In 2.552", "In 2.553", "In 2.561", "In 2.563"], "bond_angles_degrees": [108.3, 109.2, 109.5, 109.6, 109.6, 110.6], "iao_charge": -0.32}]}, "band_edges_eV": {"HSE06": {"In₀.₅Ga₀.₅As": {"valence": 0.0, "conduction": 0.51}, "InP": {"valence": -0.46, "conduction": 0.86}}, "HISS": {"In₀.₅Ga₀.₅As": {"valence": 0.0, "conduction": 0.83}, "InP": {"valence": -0.5, "conduction": 1.2}}, "TASK": {"In₀.₅Ga₀.₅As": {"valence": 0.0, "conduction": 0.82}, "InP": {"valence": -0.47, "conduction": 1.32}}, "r²SCAN": {"In₀.₅Ga₀.₅As": {"valence": 0.0, "conduction": 0.19}, "InP": {"valence": -0.42, "conduction": 0.58}}, "G₀W₀ from HSE06, in the bulk crystal, on HSE06's scale, with no like correction to the defect's levels": {"known_error": "G₀W₀'s edges aren't shown to be better than the hybrids'. It has no vertex terms or vibrations, its gap of Si is 1.41 eV, or 26% over the 1.12 measured at room temperature, and a start from r²SCAN made seven crystals' gaps 6 to 15% narrower.", "In₀.₅Ga₀.₅As": {"valence": -0.54, "conduction": 0.13}, "InP": {"valence": -1.03, "conduction": 0.44}}}, "lowest held charges as the Fermi level rises through the gap of In₀.₅Ga₀.₅As": {"HSE06": ["+1", "0", "−1"], "HISS": ["+1", "0", "−1"], "TASK": ["+1", "0", "−1"], "r²SCAN": ["0"]}, "charge_transition_levels": [{"charges": "+2/+1", "eV": {"HSE06": -0.15, "HISS": -0.08, "TASK": -0.26, "r²SCAN": -0.27}, "against In₀.₅Ga₀.₅As": {"under the valence edge": ["HSE06", "HISS", "TASK", "r²SCAN"]}, "in_HSE06": {"both_charges_can_be_the_lowest": true, "mass_weighted_distortion_angstrom_root_u": 3.8, "from the edges of In₀.₅Ga₀.₅As, eV": {"over_valence": -0.15, "under_conduction": 0.66}, "from the edges of InP, eV": {"over_valence": 0.31, "under_conduction": 1.01}, "eV in a cell of twice the area": -0.1}}, {"charges": "+1/0", "eV": {"HSE06": 0.15, "TASK": 0.05, "r²SCAN": -0.01}, "against In₀.₅Ga₀.₅As": {"in the gap": ["HSE06", "HISS", "TASK"], "under the valence edge": ["r²SCAN"]}, "in_HSE06": {"both_charges_can_be_the_lowest": true, "from the edges of In₀.₅Ga₀.₅As, eV": {"over_valence": 0.15, "under_conduction": 0.37}, "from the edges of InP, eV": {"over_valence": 0.61, "under_conduction": 0.71}, "at the fixed atoms of charge +1": {"vertical_level_eV": 0.38, "relaxation_energy_eV": 0.23}, "at the fixed atoms of charge 0": {"vertical_level_eV": -0.05, "relaxation_energy_eV": 0.2}, "eV in a cell of twice the area": 0.15}}, {"charges": "0/−1", "eV": {"HSE06": 0.49, "HISS": 0.59, "TASK": 0.4, "r²SCAN": 0.28}, "against In₀.₅Ga₀.₅As": {"in the gap": ["HSE06", "HISS", "TASK"], "over the conduction edge": ["r²SCAN"]}, "in_HSE06": {"both_charges_can_be_the_lowest": true, "from the edges of In₀.₅Ga₀.₅As, eV": {"over_valence": 0.49, "under_conduction": 0.03}, "from the edges of InP, eV": {"over_valence": 0.95, "under_conduction": 0.37}, "at the fixed atoms of charge 0": {"vertical_level_eV": 0.8, "relaxation_energy_eV": 0.32}, "at the fixed atoms of charge −1": {"vertical_level_eV": 0.29, "relaxation_energy_eV": 0.2}, "eV in a cell of twice the area": 0.45}}, {"charges": "−1/−2", "eV": {"HSE06": 0.89, "HISS": 1.04, "TASK": 0.89, "r²SCAN": 0.7}, "against In₀.₅Ga₀.₅As": {"over the conduction edge": ["HSE06", "HISS", "TASK", "r²SCAN"]}, "in_HSE06": {"both_charges_can_be_the_lowest": true, "mass_weighted_distortion_angstrom_root_u": 3.3, "from the edges of In₀.₅Ga₀.₅As, eV": {"over_valence": 0.89, "under_conduction": -0.38}, "from the edges of InP, eV": {"over_valence": 1.35, "under_conduction": -0.03}, "at the fixed atoms of charge −1": {"vertical_level_eV": 1.12, "relaxation_energy_eV": 0.23}, "at the fixed atoms of charge −2": {"vertical_level_eV": 0.68, "relaxation_energy_eV": 0.21}, "eV in a cell of twice the area": 0.82}}], "U = E(q+1) + E(q−1) − 2E(q), in eV, by q": {"+1": {"HSE06": 0.3, "HISS": 0.32, "TASK": 0.31, "r²SCAN": 0.26}, "0": {"HSE06": 0.34, "HISS": 0.35, "TASK": 0.35, "r²SCAN": 0.29}, "−1": {"HSE06": 0.4, "HISS": 0.46, "TASK": 0.49, "r²SCAN": 0.42}}, "charge_states": [{"charge": "+2", "formation_energy_eV": {"HSE06": 2.91, "HISS": 2.81, "r²SCAN": 3.0}, "in_HSE06": {"net_spin_moment_mu_B": 2, "atoms": [{"atom": "In193", "bonds_angstrom": {"In106": 2.846, "In110": 2.853, "In126": 2.878}, "bond_angles_degrees": [113.5, 115.0, 117.0], "iao_charge": 0.09}], "new_bonds_angstrom": {"In106–In193": 2.85, "In110–In193": 2.85, "In126–In193": 2.88}, "largest_move_of_a_host_atom_angstrom": {"within 5 Å": 0.43, "beyond": 0.11}, "hirshfeld_spins": {"In193": 0.55, "In110": 0.18, "In126": 0.18, "In106": 0.18}, "hyperfine_couplings_MHz": [{"atom": "In193", "isotope": "In-115", "isotropic": -194.1, "principal_values": [-340.8, -124.6, -116.8]}, {"atom": "In126", "isotope": "In-115", "isotropic": 102.9, "principal_values": [61.0, 61.2, 186.4]}, {"atom": "In106", "isotope": "In-115", "isotropic": 56.8, "principal_values": [14.4, 15.4, 140.5]}, {"atom": "In110", "isotope": "In-115", "isotropic": 51.1, "principal_values": [8.3, 9.2, 135.7]}], "localised_orbitals": [{"eV": 0.07, "spin": "down", "filling": 0.0, "share_on_the_near_atoms": 0.72, "largest_shares": {"In193": 0.24, "In110": 0.14, "In106": 0.1, "As102": 0.05}}, {"eV": 0.17, "spin": "down", "filling": 0.0, "share_on_the_near_atoms": 0.77, "largest_shares": {"In193": 0.25, "In126": 0.15, "In106": 0.07, "P134": 0.05}}, {"eV": 0.29, "spin": "up", "filling": 0.0, "share_on_the_near_atoms": 0.78, "largest_shares": {"In193": 0.27, "In122": 0.19, "P120": 0.05, "P130": 0.05}}], "included_correction_for_periodic_images_eV": 0.12, "near_atoms_angstrom": {"In193": [0.07, -0.09, -0.07], "In110": [1.6, 1.79, -1.57], "In106": [-1.84, -1.63, -1.5], "In126": [1.58, -1.62, 1.85], "In122": [-1.79, 1.74, 1.91], "As97": [0.01, -2.82, -2.92], "As102": [2.83, -0.07, -2.93], "P117": [2.92, -2.97, 0.15], "P118": [2.95, 3.01, 0.16], "P120": [-3.01, 2.96, 0.09], "P130": [-0.01, 2.99, 3.12], "P119": [-3.08, -3.02, 0.17], "P134": [2.95, 0.03, 3.17], "P129": [-0.07, -2.99, 3.17], "P136": [-3.04, -0.04, 3.13], "As104": [-3.17, -0.03, -3.01], "As98": [-0.04, 3.17, -3.01]}}, "change of HSE06's formation energy in a cell of twice the area, eV": 0.09, "higher_forms_without_the_electronic_search": {"HSE06": [{"eV_higher": 0.01, "net_spin_moment_mu_B": 0, "new_bonds_angstrom": {"In106–In193": 2.76, "In110–In193": 2.72, "In122–In193": 3.16, "In126–In193": 3.24}}], "r²SCAN": [{"eV_higher": -0.02, "net_spin_moment_mu_B": 2, "new_bonds_angstrom": {"In106–In193": 2.8, "In110–In193": 2.82, "In122–In193": 3.05, "In126–In193": 2.86}}]}}, {"charge": "+1", "formation_energy_eV": {"HSE06": 2.76, "HISS": 2.73, "r²SCAN": 2.73}, "in_HSE06": {"net_spin_moment_mu_B": 1, "atoms": [{"atom": "In193", "bonds_angstrom": {"In110": 2.702, "In106": 2.743, "In126": 2.864, "In122": 3.17}, "bond_angles_degrees": [102.2, 102.4, 107.1, 108.6, 113.5, 120.7], "iao_charge": -0.04}], "new_bonds_angstrom": {"In106–In193": 2.74, "In110–In193": 2.7, "In122–In193": 3.17, "In126–In193": 2.86}, "largest_move_of_a_host_atom_angstrom": {"within 5 Å": 0.43, "beyond": 0.11}, "hirshfeld_spins": {"In193": 0.27, "In126": 0.19, "In106": 0.08, "P134": 0.06}, "hyperfine_couplings_MHz": [{"atom": "In126", "isotope": "In-115", "isotropic": 478.3, "principal_values": [386.9, 388.3, 659.8]}, {"atom": "In193", "isotope": "In-115", "isotropic": -147.9, "principal_values": [-307.2, -266.7, 130.2]}, {"atom": "In106", "isotope": "In-115", "isotropic": 144.4, "principal_values": [104.2, 108.2, 220.8]}, {"atom": "P134", "isotope": "P-31", "isotropic": 66.2, "principal_values": [43.5, 45.9, 109.1]}], "localised_orbitals": [{"eV": 0.35, "spin": "down", "filling": 0.0, "share_on_the_near_atoms": 0.76, "largest_shares": {"In193": 0.24, "In126": 0.15, "In106": 0.08, "P134": 0.05}}, {"eV": 0.5, "spin": "up", "filling": 0.0, "share_on_the_near_atoms": 0.77, "largest_shares": {"In193": 0.25, "In122": 0.2, "P120": 0.05, "P130": 0.05}}, {"eV": 0.59, "spin": "down", "filling": 0.0, "share_on_the_near_atoms": 0.78, "largest_shares": {"In193": 0.25, "In122": 0.2, "P120": 0.06, "P117": 0.05}}], "included_correction_for_periodic_images_eV": 0.03, "near_atoms_angstrom": {"In193": [0.02, 0.0, -0.04], "In110": [1.55, 1.75, -1.43], "In106": [-1.8, -1.59, -1.32], "In126": [1.51, -1.61, 1.8], "In122": [-1.82, 1.72, 1.89], "As97": [-0.03, -2.78, -2.89], "As102": [2.84, -0.01, -2.94], "P117": [2.91, -2.96, 0.14], "P120": [-3.02, 2.96, 0.08], "P118": [3.0, 3.06, 0.15], "P130": [-0.02, 2.98, 3.09], "P134": [2.93, 0.02, 3.14], "As104": [-3.13, -0.07, -2.97], "As98": [0.02, 3.16, -3.0], "P129": [-0.08, -3.0, 3.17], "P136": [-3.07, -0.05, 3.13], "P119": [-3.13, -3.07, 0.19]}}, "change of HSE06's formation energy in a cell of twice the area, eV": 0.13}, {"charge": "0", "formation_energy_eV": {"HSE06": 2.91, "HISS": 2.97, "r²SCAN": 2.72}, "in_HSE06": {"net_spin_moment_mu_B": 0, "atoms": [{"atom": "In193", "bonds_angstrom": {"In110": 2.677, "In106": 2.68, "In126": 2.718, "In122": 3.108}, "bond_angles_degrees": [100.6, 103.0, 107.0, 113.1, 114.6, 116.2], "iao_charge": -0.17}], "new_bonds_angstrom": {"In106–In193": 2.68, "In110–In193": 2.68, "In122–In193": 3.11, "In126–In193": 2.72}, "largest_move_of_a_host_atom_angstrom": {"within 5 Å": 0.4, "beyond": 0.13}, "localised_orbitals": [{"eV": -0.02, "spin": "both", "filling": 1.0, "share_on_the_near_atoms": 0.71, "largest_shares": {"In193": 0.2, "In126": 0.13, "In106": 0.08, "P134": 0.05}}, {"eV": 0.79, "spin": "both", "filling": 0.0, "share_on_the_near_atoms": 0.78, "largest_shares": {"In193": 0.23, "In122": 0.21, "P120": 0.06, "P130": 0.05}}], "included_correction_for_periodic_images_eV": 0.0, "near_atoms_angstrom": {"In193": [0.0, 0.0, 0.0], "In110": [1.46, 1.72, -1.45], "In106": [-1.79, -1.47, -1.35], "In126": [1.42, -1.45, 1.81], "In122": [-1.78, 1.69, 1.9], "As97": [-0.05, -2.79, -2.9], "As102": [2.82, -0.02, -2.93], "P117": [2.87, -2.93, 0.19], "P120": [-3.0, 2.94, 0.09], "P118": [2.97, 3.03, 0.13], "P130": [0.0, 2.98, 3.11], "P119": [-3.1, -3.04, 0.14], "P134": [2.98, 0.01, 3.19], "P136": [-3.06, -0.06, 3.14], "P129": [-0.05, -3.01, 3.18], "As98": [0.0, 3.18, -3.03], "As104": [-3.19, -0.07, -3.03]}}, "change of HSE06's formation energy in a cell of twice the area, eV": 0.13, "higher_forms_without_the_electronic_search": {"HSE06": [{"eV_higher": 0.02, "net_spin_moment_mu_B": 2, "new_bonds_angstrom": {"In106–In193": 2.73, "In110–In193": 2.69, "In122–In193": 2.82, "In126–In193": 2.84}}], "r²SCAN": [{"eV_higher": 0.0, "net_spin_moment_mu_B": 0, "new_bonds_angstrom": {"In106–In193": 2.67, "In110–In193": 2.67, "In122–In193": 2.94, "In126–In193": 2.76}}]}}, {"charge": "−1", "formation_energy_eV": {"HSE06": 3.39, "HISS": 3.56, "r²SCAN": 3.0}, "in_HSE06": {"net_spin_moment_mu_B": 1, "atoms": [{"atom": "In193", "bonds_angstrom": {"In106": 2.666, "In110": 2.667, "In126": 2.706, "In122": 2.789}, "bond_angles_degrees": [103.6, 108.0, 110.3, 110.4, 111.8, 112.3], "iao_charge": -0.31}], "new_bonds_angstrom": {"In106–In193": 2.67, "In110–In193": 2.67, "In122–In193": 2.79, "In126–In193": 2.71}, "largest_move_of_a_host_atom_angstrom": {"within 5 Å": 0.2, "beyond": 0.1}, "hirshfeld_spins": {"In193": 0.25, "In122": 0.21, "P120": 0.08, "In126": 0.07}, "hyperfine_couplings_MHz": [{"atom": "In122", "isotope": "In-115", "isotropic": 938.4, "principal_values": [833.1, 836.6, 1145.4]}, {"atom": "In126", "isotope": "In-115", "isotropic": 327.5, "principal_values": [294.0, 300.6, 387.9]}, {"atom": "In193", "isotope": "In-115", "isotropic": -89.4, "principal_values": [-220.6, -218.0, 170.3]}, {"atom": "P120", "isotope": "P-31", "isotropic": 88.3, "principal_values": [57.4, 59.5, 147.8]}], "localised_orbitals": [{"eV": 0.19, "spin": "up", "filling": 1.0, "share_on_the_near_atoms": 0.73, "largest_shares": {"In193": 0.2, "In106": 0.12, "In126": 0.09, "As97": 0.05}}, {"eV": 0.19, "spin": "down", "filling": 1.0, "share_on_the_near_atoms": 0.72, "largest_shares": {"In193": 0.21, "In110": 0.15, "In106": 0.1, "P118": 0.05}}, {"eV": 0.3, "spin": "down", "filling": 1.0, "share_on_the_near_atoms": 0.74, "largest_shares": {"In193": 0.21, "In126": 0.13, "In106": 0.09, "P134": 0.05}}, {"eV": 0.31, "spin": "up", "filling": 1.0, "share_on_the_near_atoms": 0.73, "largest_shares": {"In193": 0.19, "In122": 0.13, "In126": 0.08, "P120": 0.07}}, {"eV": 1.09, "spin": "down", "filling": 0.0, "share_on_the_near_atoms": 0.78, "largest_shares": {"In193": 0.22, "In122": 0.2, "P120": 0.07, "In126": 0.07}}], "included_correction_for_periodic_images_eV": 0.03, "near_atoms_angstrom": {"In193": [-0.06, 0.05, 0.08], "In110": [1.45, 1.64, -1.44], "In106": [-1.68, -1.49, -1.37], "In126": [1.43, -1.46, 1.75], "In122": [-1.64, 1.58, 1.8], "As97": [-0.04, -2.84, -2.94], "As102": [2.85, -0.04, -2.96], "P117": [2.89, -2.95, 0.18], "P118": [2.95, 3.01, 0.13], "P120": [-3.02, 2.96, 0.14], "P119": [-3.08, -3.01, 0.13], "P134": [2.96, 0.02, 3.18], "As104": [-3.16, -0.09, -3.0], "As98": [0.01, 3.16, -3.0], "P129": [-0.06, -2.99, 3.17], "P130": [-0.04, 3.03, 3.15], "P136": [-3.08, -0.01, 3.16]}}, "change of HSE06's formation energy in a cell of twice the area, eV": 0.1}, {"charge": "−2", "formation_energy_eV": {"HSE06": 4.28, "HISS": 4.6, "r²SCAN": 3.7}, "in_HSE06": {"net_spin_moment_mu_B": 0, "atoms": [{"atom": "In193", "bonds_angstrom": {"In122": 2.639, "In106": 2.651, "In110": 2.653, "In126": 2.654}, "bond_angles_degrees": [107.2, 108.8, 109.0, 109.7, 110.4, 111.6], "iao_charge": -0.44}], "new_bonds_angstrom": {"In106–In193": 2.65, "In110–In193": 2.65, "In122–In193": 2.64, "In126–In193": 2.65}, "largest_move_of_a_host_atom_angstrom": {"within 5 Å": 0.12, "beyond": 0.1}, "localised_orbitals": [{"eV": 0.45, "spin": "both", "filling": 1.0, "share_on_the_near_atoms": 0.73, "largest_shares": {"In193": 0.2, "In110": 0.16, "In106": 0.11, "P118": 0.06}}, {"eV": 0.57, "spin": "both", "filling": 1.0, "share_on_the_near_atoms": 0.75, "largest_shares": {"In193": 0.21, "In126": 0.1, "In106": 0.1, "In110": 0.05}}, {"eV": 0.73, "spin": "both", "filling": 1.0, "share_on_the_near_atoms": 0.77, "largest_shares": {"In193": 0.2, "In122": 0.16, "In126": 0.09, "P120": 0.08}}], "included_correction_for_periodic_images_eV": 0.12, "near_atoms_angstrom": {"In193": [-0.08, 0.08, 0.16], "In110": [1.45, 1.56, -1.42], "In106": [-1.6, -1.49, -1.34], "In126": [1.46, -1.5, 1.63], "In122": [-1.61, 1.57, 1.71], "As97": [-0.02, -2.87, -2.96], "As102": [2.87, -0.06, -2.97], "P118": [2.93, 3.0, 0.13], "P117": [2.95, -3.01, 0.15], "P119": [-3.06, -3.0, 0.14], "P120": [-3.07, 3.01, 0.17], "P134": [2.93, 0.0, 3.16], "As104": [-3.14, -0.1, -2.96], "As98": [0.02, 3.14, -2.97], "P129": [-0.04, -2.97, 3.15], "P130": [-0.08, 3.06, 3.17], "P136": [-3.09, 0.04, 3.16]}}, "change of HSE06's formation energy in a cell of twice the area, eV": 0.03}], "to_add_to_HSE06's_formation_energies_eV": {"with P from InP that is in equilibrium with the element In": -0.67, "with In from InP that is in equilibrium with the element P": 0.67}, "charges_tried_and_not_held": {"HSE06": {"+3": "a hole lay in the stack's own filled states, wholly or in part"}, "r²SCAN": {"+4": "a hole lay in the stack's own filled states, wholly or in part", "+3": "a hole lay in the stack's own filled states, wholly or in part"}}, "agreement_of_the_functionals": {"formation_energies_of_one_sign": "5 of 5"}, "run_times": ["r²SCAN relaxation in our DFT code, 21 runs (192 atoms): 85 to 786 s each on 16 vCPUs (AMD EPYC, AMD EPYC 9755, Intel Xeon).", "search of the defect's forms with the learned potential PET-MAD, 2 runs (192 atoms): 56 to 174 s each on 16 vCPUs (AMD EPYC).", "r²SCAN single point with a search for lower states in our DFT code, 6 runs (192 atoms): 127 to 839 s each on 32 vCPUs (AMD EPYC, Intel Xeon).", "r²SCAN rough single points on the proposed forms in our DFT code, 2 runs (192 atoms): 37 to 919 s each on 16 vCPUs (AMD EPYC, Intel Xeon).", "r²SCAN relaxation in our DFT code, 17 runs (192 atoms): 131 to 832 s each on 32 vCPUs (AMD EPYC, AMD EPYC 9755, Intel Xeon).", "relaxations with a learned potential, and not DFT, 10 runs (192 atoms): 6 to 14 s each on one shared H100.", "HSE06 relaxation in our DFT code, 9 runs (192 atoms): 261 to 2,433 s each on 32 vCPUs (AMD EPYC, AMD EPYC 9755, Intel Xeon).", "HSE06 single point with a search for lower states in our DFT code (192 atoms): 58 s on one H200.", "HSE06 single point with a search for lower states in our DFT code, 13 runs (192 atoms): 59 to 267 s each on one H100.", "HISS single point with a search for lower states in our DFT code, 6 runs (192 atoms): 81 to 373 s each on one H100.", "TASK single point with a search for lower states in our DFT code, 5 runs (192 atoms): 16 to 58 s each on one H100.", "TASK single point with a search for lower states in our DFT code (192 atoms): 143 s on 32 vCPUs (AMD EPYC).", "HSE06 relaxation in our DFT code, 6 runs (384 atoms): 62 to 352 s each on one H100."]}